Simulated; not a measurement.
{"formula": "TiNiSn", "space_group": "F-43m", "property": "relaxed structure and ground state", "method": {"name": "r²SCANh", "program": "dft", "in_general": "The crystal is relaxed with density functional theory in a plane-wave PAW code, using r²SCANh, a hybrid of r²SCAN with a tenth of exact exchange, with spin. DFT starts from a learned potential's guess (PET-MAD or PET-OMat) where that lies near the starting structure, and from the starting structure too where the guess goes far. A few collinear magnetic orders are tried wherever a moment survives, and the relaxation keeps the starting symmetry unless such an order lowers it. All this is at 0 K, for perfectly ordered crystals, without zero-point energy, spin–orbit coupling, a Hubbard U or long-range dispersion forces. Here r²SCAN relaxes each crystal first and searches its magnetic orders. r²SCANh then relaxes it again on a coarser k-mesh, and its energy is corrected to the usual mesh by the change that r²SCAN shows between the two. That leaves an error of about 2 meV per atom in an insulator, and up to 20 in a metal. Where both functionals give a crystal no moments and a gap of over 0.15 eV, and r²SCAN shows that the coarser mesh displaces its structure, that is corrected in the same way.", "caveats": ["Elemental Ni's magnetic order and energy are in doubt, since its d orbitals have several states. In our tests in HSE06, a ferromagnet of lower symmetry lay 0.05 eV per atom below the cubic one that was compared."]}, "notes": ["Elemental Ni's magnetic order and energy are in doubt, since its d orbitals have several states. In our tests in HSE06, a ferromagnet of lower symmetry lay 0.05 eV per atom below the cubic one that was compared."], "structure": {"cell": {"a": 5.885}, "sites": [["Ti", "4a", 0, 0, 0], ["Ni", "4c", 0.25, 0.25, 0.25], ["Sn", "4b", 0.5, 0.5, 0.5]], "relaxed_in": "r²SCANh", "starting_structure": "a calculated one from the Materials Project", "before_relaxation": {"space_group": "F-43m", "cell": {"a": 5.907}, "sites": [["Ti", "4a", 0, 0, 0], ["Ni", "4c", 0.25, 0.25, 0.25], ["Sn", "4b", 0.5, 0.5, 0.5]]}}, "values": {"volume_Å3_per_atom": 16.98, "density_g_per_cm3": 7.34, "band_gap_eV": 0.87, "least_direct_gap_eV": 1.8, "magnetic_order": "none"}, "notes_on_the_results": {"notes": ["Relaxed TiNiSn: space group F-43m, 3 atoms in the primitive cell, 16.98 Å³ per atom, 7.34 g/cm³", "Neighbours: Ti has 4 Ni at 2.55 Å and 6 Sn at 2.94 Å. Ni has 4 Ti at 2.55 Å and 4 Sn at 2.55 Å. Sn has 4 Ni at 2.55 Å and 6 Ti at 2.94 Å.", "Formation energy: −0.614 eV per atom, from hcp Ti (space group P6_3/mmc), ferromagnetic fcc Ni (space group Fm-3m) and grey Sn (space group Fd-3m).", "Magnetism: no moments. No lower state with moments came from a search in r²SCAN, or from a start with high spins in r²SCANh.", "r²SCAN had relaxed the crystal to 17.16 Å³ per atom.", "Band gap (r²SCANh): 0.87 eV, indirect, from Γ to X. The least direct gap is 1.80 eV, at a point near k = (0.26, 0.17, 0). On this structure r²SCAN's gap is 0.55 eV, and its least direct gap is 1.39 eV. Here k is in the reciprocal axes of the conventional cell."]}, "run_times": {"this_calculation": ["r²SCAN single point, 5 runs (3 atoms): from 3 s (9×9×9 k-mesh) to 13 s (6×6×6 k-mesh, spin-polarised) on 4 vCPUs, summing to 30 s.", "r²SCAN relaxation (3 atoms, 7×7×7 k-mesh, 4 steps): 12 s on 4 vCPUs (Intel Xeon).", "r²SCANh single point, 4 runs (3 atoms): from 6 s (7×7×7 k-mesh) to 30 s (6×6×6 k-mesh, spin-polarised) on 16 vCPUs (AMD EPYC), summing to 66 s.", "r²SCANh relaxation (3 atoms, 6×6×6 k-mesh, 4 steps): 23 s on 16 vCPUs (AMD EPYC).", "r²SCAN single point with band energies, 3 runs (3 atoms, 432 k-points): from 4 s (bands at 96 k-points) to 5 s (bands at 28 k-points) on 4 vCPUs, summing to 13 s.", "r²SCANh single point with band energies (3 atoms, 7×7×7 k-mesh, bands at 4 k-points): 15 s on 16 vCPUs (AMD EPYC).", "Together these used 31 vCPU-minutes."]}}